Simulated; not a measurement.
{"formula": "Cs3PuS3", "space_group": "P-1", "property": "effective masses", "method": {"name": "r²SCAN+rVV10 without spin–orbit coupling or phonons, as the bare bands' conductivity masses, averaged over each edge's carriers at 300 K", "program": "The DFT code and BoltzTraP2 26.3.1"}, "notes": ["A carrier's mass is the harmonic mean over directions.", "The distance to the next band is the least at one k-point, among the states within 0.1 eV of the edge.", "The moments are held in their order, which a real crystal may have lost at 300 K. Another order, even of nearly the same energy, can halve or double a heavy mass.", "Values are capped at 50 mₑ. A heavier mass is only rough, and the interpolation's noise can make it far too light.", "In reality an actinide's 5f bands are much changed by spin–orbit coupling and by correlation, which are left out, so the figures for any edge that is made of them are only a rough guide.", "The remaining notes are on the crystal's structure and ground state.", "A partly filled 5f shell has several states in r²SCAN, and a calculation can end in one that is up to 0.1 eV per atom above the lowest, with another gap and another ranking of the magnetic orders. An order of the 5f electrons can distort a crystal far more here than it really does: in our tests it strained a cubic one by 3.5%.", "r²SCAN puts the filled 5f levels of plutonium too high and the empty ones too low, so the real gap may be much wider than r²SCAN's.", "With spin–orbit coupling a gap in r²SCAN+rVV10 is usually too narrow, so it needn't be nearer the real one than the gap without.", "r²SCAN+rVV10 can choose the wrong magnetic order, or give one to a crystal that really has none."], "caution": "Some of these results are doubtful; see the notes after them.", "structure": {"cell": {"a": 8.484, "b": 8.5, "c": 8.668, "alpha": 95.54, "beta": 112.82, "gamma": 96.18}, "sites": [["Cs", "2i", 0.1343, 0.3636, 0.1188], ["Cs", "2i", 0.2388, 0.9956, 0.7409], ["Cs", "2i", 0.3187, 0.5033, 0.6737], ["Pu", "2i", 0.3228, 0.8615, 0.3124], ["S", "2i", 0.0485, 0.7212, 0.338], ["S", "2i", 0.3411, 0.7269, 0.0381], ["S", "2i", 0.4031, 0.1833, 0.4169]], "relaxed_in": "r²SCAN+rVV10", "starting_structure": "a calculated one from the Alexandria database"}, "values": {"electron_mass_mₑ": "over 50", "electron_masses_by_direction_mₑ": {"along [011]": "over 50", "along [01−1]": "over 50", "normal to the bc plane": "over 50"}, "electron_density_of_states_mass_mₑ": 19, "effective_density_of_conduction_states_at_300_K_per_cm3": 2e+21, "distance_to_the_next_conduction_band_of_its_spin_eV": 0.04, "hole_mass_mₑ": "over 50", "hole_masses_by_direction_mₑ": {"at 14° from [011]": "over 50", "at 13° from [01−1]": "over 50", "normal to the bc plane": "over 50"}, "hole_density_of_states_mass_mₑ": 20, "effective_density_of_valence_states_at_300_K_per_cm3": 2.3e+21, "distance_to_the_next_valence_band_of_its_spin_eV": 0.01}, "ground_state": {"method": "r²SCAN+rVV10", "program": "dft", "energy_above_hull_meV_per_atom": 99, "magnetic_order": "antiferromagnetic", "kind_of_order_is_decided_in_this_method": false}, "notes_on_the_results": {"notes": ["Electrons: 690 mₑ along [011], 1500 along [01−1] and 46000 normal to the bc plane, with a harmonic mean of 1400. Their density-of-states mass, with all bands and valleys, is 18.6 mₑ. At the edge's own wavevector, the next band of its spin lies 0.05 eV higher. Among the states within 0.1 eV of the edge, that vertical distance falls to about 0.04 eV.", "Holes: 440 mₑ at 14° from [011], 1200 at 13° from [01−1] and 27000 normal to the bc plane, with a harmonic mean of 940. Their density-of-states mass, with all bands and valleys, is 20.1 mₑ. At the edge's own wavevector, the next band of its spin lies 0.02 eV lower. Among the states within 0.1 eV of the edge, that vertical distance falls to about 0.01 eV.", "The gap of these bands, 0.74 eV, is well under HSE06's, 2.56, so their edges may be other states than the real ones, or have other shapes.", "The magnetic cell is twice as large as the crystal's primitive cell. That folds the bands, so the next band can be the same one, brought from another wavevector.", "The remaining notes are on the crystal's structure and ground state.", "The crystal's relaxation began in space group C2/m with 14 atoms in the primitive cell, and didn't keep that symmetry.", "The ground state's moments on plutonium are the spins alone, without the orbital moments that spin–orbit coupling brings. The real moments on plutonium, and their order, may be quite different, or they may vanish.", "The magnetic order is undecided, since the lowest states are too close to rank with confidence."], "on_the_method": {"known_error": "We have no test on magnets or on bands as narrow as its electrons' and holes', whose masses depend strongly on the functional, and whose real carriers often hop as small polarons."}}, "run_times": {"this_property": ["r²SCAN+rVV10 single point with band energies, 5 runs (28 atoms, 40 k-points, spin-polarised): from 5.0 min (bands at 31 k-points) to 17 min (bands at 320 k-points) on 16 vCPUs (Intel Xeon), summing to 49 min.", "BoltzTraP2, band interpolation and Boltzmann transport (28 atoms, 18 bands, 38 irreducible k-points): 3 s on 4 vCPUs (Intel Xeon).", "Together these used 13 vCPU-hours."]}}